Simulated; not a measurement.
{"formula": "AgPtIO6", "space_group": "P-31c", "property": "band gap", "method": {"name": "HSE06, without phonons or spin–orbit coupling, but for the values that name the coupling", "program": "dft", "known_error": "We have no test on such crystals, and in our tests on nine compounds of Pd, Pt or Ir without moments, none an oxide, fluoride or chloride, HSE06 missed the measured gap by 0.3 eV on average, either way."}, "notes": ["The change that spin–orbit coupling makes to the gap is from HSE06 made self-consistent with it."], "structure": {"cell": {"a": 5.199, "c": 10.242}, "sites": [["Ag", "2b", 0, 0, 0], ["Pt", "2c", "1/3", "2/3", 0.25], ["I", "2d", "2/3", "1/3", 0.25], ["O", "12i", 0.0125, 0.3709, 0.6461]], "relaxed_in": "r²SCAN", "starting_structure": "a calculated one from the Alexandria database"}, "values": {"band_gap_eV": 2.16, "gap_type": "direct", "valence_top_at": "Γ", "conduction_bottom_at": "Γ", "least_direct_gap_eV": 2.16, "band_gap_with_spin_orbit_eV": 2.1, "least_direct_gap_with_spin_orbit_eV": 2.1}, "ground_state": {"method": "r²SCAN", "program": "dft", "energy_above_hull_meV_per_atom": 8, "band_gap_eV": 1.14, "band_gap_with_spin_orbit_eV": 1.08, "magnetic_order": "none"}, "run_times": {"this_property": ["HSE06 single point with band energies (18 atoms, 75 k-points, bands at 3 k-points): 66 s on 16 vCPUs (Intel Xeon).", "HSE06 single point (18 atoms, 32 k-points): 24 s on 16 vCPUs (Intel Xeon).", "HSE06+SOC single point (18 atoms, 32 k-points): 4.5 min on 16 vCPUs (Intel Xeon).", "Together these used 96 vCPU-minutes."]}}